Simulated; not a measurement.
{"material": "amorphous Hf₅₆Lu₄₄ oxide", "family": "amorphous high-κ oxides", "design": {"base": "Hf", "second": "Lu", "second_percent": 44, "third": null, "third_percent": 0, "fourth": null, "fourth_percent": 0, "nitrogen": 0}, "nominal_atomic_percent": {"Hf": 20.14, "Lu": 15.83, "O": 64.03}, "method": "The learned potential PET-MAD-S 1.6 cooled 6 melts of about 101 atoms (starting temperature 4300 to 4500 K) at 94 to 99 K/ps, with its pressure corrected to DFT's, to 45% of their starting temperature, and then to 300 K in a few ps. r²SCAN+rVV10 then relaxed each glass's atoms and volume at 0 K. Springs kept the hot anions from pairing. So fast a quench leaves more disorder than a real glass has, and the composition may really crystallise or unmix. VASP then calculated the cells in r²SCAN+rVV10 at one k-point, without spin. A cell counts as relaxed if no force is over 0.15 eV/Å. A learned potential proposes how the ions follow a strain or a field, and directions in which it slides are pinned. That can leave one cell's modulus a fifth too high. The moduli are Voigt's averages, an upper bound. Neighbours are counted within 1.32 times the cation's usual distance to its three nearest anions, and their means are over the cations. The mean bond length averages each kind of bond's median. The formation energy is from the elements' crystals and molecules, whose runs had their own cutoff and k-meshes, with no correction. The electrons' responses are plain r²SCAN's. The spectrum is of independent electrons on a finer mesh, with the empty bands raised by HSE06's shift. Tauc's line is fitted where α is 30,000 to 200,000 per cm, and no gap is given where it ends well below the cells' lowest transitions. The index is at 633 nm, from ε∞ in a finite field, with that spectrum's dispersion.", "check_against_measurements": {"summary": "Against measurements on dense films and bulk glasses of oxides and oxynitrides, this method's mean error, and its root-mean-square error in a change, were: density 1% low and 5% (45 cases); Young's modulus 18% low and 21% (29 cases); index 1% high and 3% (34 cases); dielectric constant κ 3% low and 37% (76 cases); Tauc gap 13% low and 23% (31 cases, and 1 with no value). Over amorphous materials of all sorts, they were 1% high and 2% for 50 bond lengths, and 1% high and 13% for 53 coordination numbers. No formation energy or thermal conductivity was compared.", "properties": {"density": {"bar": "met", "least_change_taken_as_resolved": "12%"}, "Young's modulus": {"bar": "missed, with an error in a change of 21% (23% among films), against a bar of 11% and 64% for predicting no change", "least_change_taken_as_resolved": "26%"}, "refractive index": {"bar": "missed, with an error in a change of 4.1% among films, against a bar of 3.5% and 19% for predicting no change", "least_change_taken_as_resolved": "7%"}, "dielectric constant κ": {"bar": "missed, with an error in a change of 37% (45% among films), against a bar of 15% and 90% for predicting no change", "least_change_taken_as_resolved": "57%"}, "Tauc gap": {"bar": "missed, with an error in a change of 23%, against a bar of 9% and 39% for predicting no change", "least_change_taken_as_resolved": "26%"}, "mean bond length": {"bar": "missed, with an error in a change of 2.7% among films, against a bar of 2% and 22% for predicting no change", "least_change_taken_as_resolved": "4%"}, "mean coordination number": {"bar": "missed, with an error in a change of 13% (15% among films), against a bar of 10% and 69% for predicting no change", "least_change_taken_as_resolved": "17%"}}}, "density_g_per_cm3": {"mean": 9.491, "standard_error": 0.097, "cells": 6}, "youngs_modulus_gpa": {"mean": 151.666, "standard_error": 5.443, "cells": 6}, "refractive_index": {"mean": 2.058, "standard_error": 0.008, "cells": 4}, "static_dielectric_constant": {"mean": 17.538, "standard_error": 0.5, "cells": 4}, "tauc_gap_ev": {"mean": 5.416, "standard_error": 0.071, "cells": 4}, "mean_coordination": {"mean": 6.266, "standard_error": 0.056, "cells": 6}, "mean_bond_length_angstrom": {"mean": 2.165, "standard_error": 0.004, "cells": 6}, "formation_energy_ev_per_atom": {"mean": -3.766, "standard_error": 0.005, "cells": 6}, "reuss_lower_bound_on_youngs_modulus_gpa": 144.235, "neighbours": {"Hf": {"O": {"number": 6.172, "median_distance_angstrom": 2.095}}, "Lu": {"O": {"number": 6.385, "median_distance_angstrom": 2.251}}, "O": {"Hf": {"number": 1.941, "median_distance_angstrom": 2.095}, "Lu": {"number": 1.58, "median_distance_angstrom": 2.251}}}, "spectrum": {"note": "Near and below the gap it includes the defect states that so fast a quench leaves.", "photon_energy_ev": [4.4, 4.9, 5.4, 5.9, 6.4, 6.9, 7.4, 7.9, 8.4], "epsilon_2": [0.0, 0.0, 0.037, 0.311, 1.082, 2.309, 3.564, 4.519, 5.027]}, "notes_on_the_results": {"remarks": ["HSE06's highest filled and lowest empty levels at Γ, which may be a defect's, lie 5.18, 5.38, 5.05, 5.02 eV apart in the cells. It puts the six levels on each side of the gap 1.16 eV further apart, on average, than r²SCAN does.", "Tauc's line is fitted to the cells' mean r²SCAN spectrum of independent electrons, raised by that much, where α is 30,000 to 200,000 cm⁻¹. α first reaches 10,000 cm⁻¹ at 5.55 eV and 100,000 cm⁻¹ at 6.30 eV.", "The cells' own indices are 2.044, 2.079, 2.063, 2.047, and those cells' mean density is 9.574 g/cm³."]}, "run_times": ["melt and quench on the learned potential PET-MAD-S 1.6 (with VASP's single points, to correct its pressure), 6 runs (100 to 103 atoms): 9,512 to 12,890 s each on 4 vCPUs (AMD EPYC).", "r²SCAN+rVV10 relaxation in VASP, 6 runs (100 to 103 atoms): 1,650 to 9,046 s each on 16 vCPUs (AMD EPYC, Intel Xeon).", "r²SCAN response to a field in VASP, 4 runs (100 to 103 atoms): 1,679 to 4,085 s each on 16 vCPUs (AMD EPYC, Intel Xeon).", "r²SCAN+rVV10 force constants in VASP, 4 runs (100 to 103 atoms): 1,022 to 2,123 s each on 16 vCPUs (AMD EPYC).", "r²SCAN+rVV10 elastic constants in VASP, 6 runs (100 to 103 atoms): 1,650 to 4,106 s each on 16 vCPUs (AMD EPYC, Intel Xeon).", "HSE06 levels in VASP, 4 runs (100 to 103 atoms): 619 to 1,090 s each on 16 vCPUs (AMD EPYC, Intel Xeon).", "r²SCAN optical spectrum in VASP, 4 runs (100 to 103 atoms): 948 to 1,807 s each on 16 vCPUs (AMD EPYC, Intel Xeon)."]}